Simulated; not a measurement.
{"formula": "Ba5Ga2Al3Pb", "space_group": "P-6m2", "property": "orbital make-up of the electronic states", "method": {"name": "r²SCAN, with Löwdin's projections of the states", "program": "our DFT code", "known_error": "In our tests on 61 crystals, our DFT code and VASP agreed within 0.05 eV on a centre and 1 point on a share nine times in ten, but another choice of orbitals often changes a share by 10 to 60% of itself, and typically moves a centre by 0.1 eV, or by 0.3 for an early metal's d and 0.7 for a metal's p."}, "notes": ["Our DFT code projects the states on free atoms' orbitals, made orthogonal by Löwdin's method, and our own script averages over energy, so counts and shares are approximate.", "A shell's centre is the mean energy of the middle 80% of its filled states, over all its element's atoms, and its marks are the means around their 10% and 90% points. Its count includes its share of the bonds, so a formally empty shell has one too.", "Energies are from the Fermi level, and states are counted down to −17 eV. A shell may have gaps between its marks, so its centre is a mean and needn't be a level. Weight in a distant band can pull a mark far out, and the centre too.", "Densities of states are of both spins, and are converged to about 5%, except beside narrow peaks and in dips. Those at the Fermi level are averaged over about 0.1 eV, so beside a steep edge they take in its tail.", "The rest of the states lies in shells that aren't named, such as most elements' outer s, or in no orbital, as between the atoms. Most metals' empty p shells aren't projected on, so their neighbours' counts and shares take in part of that weight.", "The empty d shell of Ba is projected on for the shares, and not for the counts.", "The d shell of Ba is wide enough to take in part of the neighbours' states, so its weight at the Fermi level can be too high.", "These states are calculated without spin–orbit coupling, which would split Ba 5p and Pb 6p."], "structure": {"cell": {"a": 6.001, "c": 11.22}, "sites": [["Ba", "1a", 0, 0, 0], ["Ba", "2h", "1/3", "2/3", 0.3271], ["Ba", "2i", "2/3", "1/3", 0.2033], ["Ga", "2g", 0, 0, 0.323], ["Al", "3k", 0.8257, 0.1743, 0.5], ["Pb", "1c", "1/3", "2/3", 0]], "relaxed_in": "r²SCAN", "starting_structure": "a calculated one from the Open Quantum Materials Database"}, "values": {"filled_shells": {"Ba 5p": {"electrons_per_atom": 6.0, "centre_eV": -14.05, "lower_mark_eV": -14.7, "upper_mark_eV": -13.6}, "Ga 4s": {"electrons_per_atom": 1.4, "centre_eV": -5.61, "lower_mark_eV": -8.1, "upper_mark_eV": -2.5}, "Ga 4p": {"electrons_per_atom": 2.8, "centre_eV": -1.75, "lower_mark_eV": -5.9, "upper_mark_eV": -0.3}, "Al 3p": {"electrons_per_atom": 2.5, "centre_eV": -2.51, "lower_mark_eV": -7.5, "upper_mark_eV": -0.5}, "Pb 6s": {"electrons_per_atom": 1.8, "centre_eV": -7.66, "lower_mark_eV": -7.8, "upper_mark_eV": -7.6}, "Pb 6p": {"electrons_per_atom": 4.3, "centre_eV": -0.83, "lower_mark_eV": -1.9, "upper_mark_eV": -0.3}}, "states_at_the_fermi_level_per_eV_per_atom": 0.24, "mean_states_per_eV_per_atom_in_ranges_from_the_fermi_level": {"−1.5 to 0 eV": 0.8, "−0.3 to 0 eV": 0.57, "0 to 0.3 eV": 0.22, "0 to 1.5 eV": 0.49}, "shares_at_the_fermi_level_percent": {"Ba 5d": 35, "Ga 4p": 23, "Al 3p": 20, "Pb 6p": 13, "Ga 4s": 2, "the rest": 7}, "states_at_the_fermi_level_per_eV_per_atom_of_its_element": {"Ba 5d": 0.19, "Ga 4s": 0.023, "Ga 4p": 0.3, "Al 3p": 0.18, "Pb 6s": 0.002, "Pb 6p": 0.36}}, "ground_state": {"method": "r²SCAN", "program": "our DFT code", "energy_above_hull_meV_per_atom": 0, "magnetic_order": "none"}, "notes_on_the_results": {"notes": ["Within 1.5 eV of the Fermi level the density of states, per eV and atom and averaged over about 0.1 eV, is highest (1.10) at −1.05 eV. It stays above half of that from −1.48 to −0.12 eV. Within 1.5 eV of the Fermi level it is lowest (0.14) at +0.45 eV."]}, "run_times": {"this_property": ["Our DFT code, r²SCAN single point with density of states, 2 runs (11 atoms, 196 k-points, 1,014-point k-mesh for the density of states): 48 to 54 s each on 16 vCPUs (Intel Xeon).", "Of these, the runs added for the analysis of the shells (methods run: r²SCAN) used 13 vCPU-minutes.", "Of these, the runs added for the analysis of the Fermi level (methods run: r²SCAN) used 14 vCPU-minutes.", "A calculation may also rest on runs that weren't added for it."]}}